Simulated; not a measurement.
{"formula": "BaGeN2", "space_group": "Cmce", "property": "electric field gradients and quadrupole couplings", "method": {"name": "r²SCAN", "program": "dft", "known_error": "In our tests on 74 crystals, 83 quadrupole couplings of various elements lay typically 10% from the measured ones, and within 25% four times in five, though small ones can be far off."}, "notes": ["The gradients are for atoms at rest. Vzz is the tensor's principal value of largest size. A coupling is the size of eQVzz/h, for the isotope's tabulated quadrupole moment Q (Stone, IAEA, INDC(NDS)-0833, 2021). A site's number counts its element's sites in the structure's order.", "The remaining notes are on the crystal's structure and ground state.", "The gap in r²SCAN is typically 20 to 30% too narrow, by our tests."], "caution": "Some of these results are doubtful; see the notes after them.", "structure": {"cell": {"a": 5.807, "b": 11.868, "c": 7.701}, "sites": [["Ba", "8f", 0, 0.1715, 0.0714], ["Ge", "8f", 0, 0.0554, 0.6453], ["N", "8e", 0.25, 0.3775, 0.25], ["N", "8f", 0, 0.1004, 0.4066]], "relaxed_in": "r²SCAN", "starting_structure": "a calculated one from the Open Quantum Materials Database"}, "values": {"sites": {"Ba": {"Vzz_1e21_V_per_m2": -17.3, "asymmetry": 0.98, "isotope": "137Ba", "quadrupole_coupling_size_MHz": 98.5, "highest_NQR_line_MHz": 56.5}, "Ge": {"Vzz_1e21_V_per_m2": 4.6, "asymmetry": 0.25, "isotope": "73Ge", "quadrupole_coupling_size_MHz": 21.8, "highest_NQR_line_MHz": 3.62}, "N1": {"Vzz_1e21_V_per_m2": -4.63, "asymmetry": 0.73, "Vzz_axis": "at 90° to its shortest bond (to Ge)", "isotope": "14N", "quadrupole_coupling_size_MHz": 2.29, "highest_NQR_line_MHz": 2.13}, "N2": {"Vzz_1e21_V_per_m2": 4.27, "asymmetry": 0.74, "Vzz_axis": "at 33° to its shortest bond (to Ge)", "isotope": "14N", "quadrupole_coupling_size_MHz": 2.11, "highest_NQR_line_MHz": 1.97}}}, "ground_state": {"method": "r²SCAN", "program": "dft", "energy_above_hull_meV_per_atom": 0, "magnetic_order": "none"}, "notes_on_the_results": {"notes": ["By Löwdin's projections, N1's p orbital along the axis of Vzz holds 1.59 electrons, and the two across it 1.39 each on average; N2's p orbital along the axis of Vzz holds 1.31 electrons, and the two across it 1.50 each on average. These counts move charge from anions to cations, so they compare only between sites with like neighbours, and to about 0.03 electron. In our tests an imbalance of under 0.2 electron followed the gradient poorly.", "Where the asymmetry is near 1, Vzz's sign and axis say little."]}, "run_times": {"this_property": ["r²SCAN single point with electric field gradients (16 atoms, 160 k-points): 30 s on 4 vCPUs (Intel Xeon).", "r²SCAN single point (16 atoms, 160 k-points): 19 s on 4 vCPUs (AMD EPYC).", "Together these used 3.3 vCPU-minutes."]}}